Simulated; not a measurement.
{"material": "amorphous Ge₃₇Ti₃₂Nb₃₁ oxide", "family": "optical oxide films and glasses", "design": {"base": "Ge", "second": "Nb", "second_percent": 31, "third": "Ti", "third_percent": 32, "fourth": null, "fourth_percent": 0}, "nominal_atomic_percent": {"Ge": 11.73, "Nb": 9.83, "O": 68.3, "Ti": 10.14}, "method": "One cell of this glass, which learned potentials quenched from the melt and DFT then relaxed. One cell's values scatter about the glass's. Springs kept the hot anions from pairing. So fast a quench leaves more disorder than a real glass has, and the composition may really crystallise or unmix. VASP then calculated the cells in r²SCAN+rVV10 at one k-point, without spin. A cell counts as relaxed if no force is over 0.15 eV/Å. A learned potential proposes how the ions follow a strain or a field, and directions in which it slides are pinned. That can leave one cell's modulus a fifth too high. The moduli are Voigt's averages, an upper bound. Neighbours are counted within 1.32 times the cation's usual distance to its three nearest anions, and their means are over the cations. The mean bond length averages each kind of bond's median. The formation energy is from the elements' crystals and molecules, whose runs had their own cutoff and k-meshes, with no correction. The electrons' responses are plain r²SCAN's. The spectrum is of independent electrons on a finer mesh, with the empty bands raised by HSE06's shift. Tauc's line is fitted where α is 30,000 to 200,000 per cm, and no gap is given where it ends well below the cells' lowest transitions. The index is at 633 nm, from ε∞ in a finite field, with that spectrum's dispersion.", "check_against_measurements": {"summary": "Against measurements on dense films and bulk glasses of oxides and oxynitrides, this method's mean error, and its root-mean-square error in a change, were: density 1% low and 5% (45 cases); Young's modulus 18% low and 21% (29 cases); index 1% high and 3% (34 cases); dielectric constant κ 3% low and 37% (76 cases); Tauc gap 13% low and 23% (31 cases, and 1 with no value). Over amorphous materials of all sorts, they were 1% high and 2% for 50 bond lengths, and 1% high and 13% for 53 coordination numbers. No formation energy or thermal conductivity was compared.", "properties": {"density": {"bar": "met", "least_change_taken_as_resolved": "12%"}, "Young's modulus": {"bar": "missed, with an error in a change of 21% (23% among films), against a bar of 11% and 64% for predicting no change", "least_change_taken_as_resolved": "26%"}, "refractive index": {"bar": "missed, with an error in a change of 4.1% among films, against a bar of 3.5% and 19% for predicting no change", "least_change_taken_as_resolved": "7%"}, "dielectric constant κ": {"bar": "missed, with an error in a change of 37% (45% among films), against a bar of 15% and 90% for predicting no change", "least_change_taken_as_resolved": "57%"}, "Tauc gap": {"bar": "missed, with an error in a change of 23%, against a bar of 9% and 39% for predicting no change", "least_change_taken_as_resolved": "26%"}, "mean bond length": {"bar": "missed, with an error in a change of 2.7% among films, against a bar of 2% and 22% for predicting no change", "least_change_taken_as_resolved": "4%"}, "mean coordination number": {"bar": "missed, with an error in a change of 13% (15% among films), against a bar of 10% and 69% for predicting no change", "least_change_taken_as_resolved": "17%"}}}, "atoms_in_the_cell": {"Ge": 12, "Nb": 10, "O": 69, "Ti": 10}, "density_g_per_cm3": 4.041, "youngs_modulus_gpa": 61.703, "mean_coordination": 4.75, "mean_bond_length_angstrom": 1.842, "formation_energy_ev_per_atom": -2.562, "static_dielectric_constant": 13.867, "refractive_index": 2.019, "tauc_gap_ev": 4.467, "bulk_modulus_gpa": 52.356, "shear_modulus_gpa": 23.667, "electronic_dielectric_constant": 3.902, "hse06_gap_between_levels_at_gamma_ev": 4.486, "failures": [], "structure_from_the_learned_potential": {"cubic_cell_side_angstrom": 11.141, "positions_angstrom": {"Ge": [[9.898, 0.564, 5.599], [0.896, 9.802, 6.768], [9.466, 4.779, 1.755], [0.5, 8.155, 4.245], [2.868, 0.423, 10.688], [2.945, 6.225, 4.558], [10.319, 9.232, 1.44], [2.271, 4.229, 9.254], [4.945, 7.583, 9.202], [8.181, 7.542, 2.306], [6.044, 0.174, 3.825], [2.379, 7.018, 7.63]], "Nb": [[9.068, 1.293, 2.164], [10.817, 10.714, 9.783], [10.901, 2.602, 7.714], [6.434, 10.271, 8.712], [1.623, 5.435, 1.313], [2.352, 3.011, 5.13], [5.658, 3.037, 5.757], [9.333, 5.441, 9.485], [8.522, 1.665, 10.4], [6.307, 4.944, 11.129]], "O": [[5.808, 3.26, 10.546], [10.199, 4.207, 8.186], [5.994, 4.932, 6.407], [10.008, 1.806, 0.55], [2.895, 1.279, 1.042], [8.919, 6.34, 7.46], [5.513, 1.128, 5.22], [6.216, 9.694, 4.504], [7.302, 7.179, 5.269], [0.713, 2.898, 6.09], [4.709, 6.558, 4.235], [7.934, 9.219, 8.308], [1.483, 7.064, 0.569], [0.124, 0.398, 6.689], [4.073, 0.974, 9.537], [10.068, 5.081, 0.05], [8.439, 3.357, 9.821], [9.31, 2.125, 6.369], [9.149, 10.699, 10.507], [9.0, 8.209, 0.906], [0.236, 8.318, 2.508], [3.871, 3.815, 8.746], [2.488, 10.361, 7.175], [9.408, 4.657, 5.34], [2.153, 10.155, 2.289], [6.486, 7.467, 2.089], [1.099, 7.967, 6.949], [0.323, 9.527, 0.125], [10.056, 1.446, 4.08], [7.608, 0.739, 3.336], [2.186, 2.041, 3.597], [0.123, 4.859, 2.217], [2.905, 5.707, 2.668], [10.072, 1.291, 8.948], [3.31, 10.93, 4.628], [7.176, 3.188, 4.704], [5.577, 9.09, 9.89], [0.297, 9.695, 5.072], [1.294, 0.514, 9.922], [4.878, 0.339, 2.564], [6.93, 0.794, 9.412], [5.076, 6.226, 10.234], [8.964, 6.096, 2.871], [1.289, 2.871, 8.776], [3.252, 7.863, 8.868], [7.754, 4.658, 1.099], [3.306, 1.933, 6.435], [1.926, 4.883, 4.979], [10.085, 7.173, 9.446], [9.353, 8.363, 6.187], [10.74, 6.797, 4.814], [5.93, 2.483, 7.55], [5.345, 10.526, 7.287], [3.041, 9.831, 10.894], [7.593, 5.874, 9.874], [10.828, 9.574, 8.245], [9.904, 10.749, 2.145], [8.68, 8.747, 3.502], [4.224, 3.693, 4.786], [5.144, 5.192, 1.447], [3.802, 7.981, 1.56], [7.601, 1.461, 0.913], [8.503, 10.703, 5.716], [2.199, 7.778, 4.28], [5.742, 7.486, 7.635], [3.531, 6.537, 6.353], [2.179, 4.349, 10.996], [9.219, 3.278, 2.751], [1.649, 5.61, 8.388]], "Ti": [[2.277, 8.853, 1.04], [5.637, 6.577, 6.056], [9.123, 6.463, 5.604], [5.023, 2.464, 9.11], [7.87, 9.112, 5.047], [3.8, 0.137, 6.239], [9.365, 8.128, 8.0], [4.823, 6.743, 2.32], [8.987, 3.102, 4.712], [3.055, 0.503, 2.757]]}}, "structure_relaxed_by_dft": {"cubic_cell_side_angstrom": 11.161, "positions_angstrom": {"Ge": [[9.914, 0.573, 5.607], [0.896, 9.827, 6.786], [9.476, 4.798, 1.751], [0.502, 8.166, 4.258], [2.884, 0.408, 10.695], [2.956, 6.222, 4.564], [10.343, 9.26, 1.441], [2.276, 4.243, 9.265], [4.948, 7.586, 9.228], [8.195, 7.568, 2.311], [6.068, 0.185, 3.834], [2.381, 7.032, 7.638]], "Nb": [[9.096, 1.314, 2.17], [10.851, 10.739, 9.8], [10.918, 2.604, 7.734], [6.437, 10.285, 8.725], [1.638, 5.455, 1.317], [2.352, 3.0, 5.141], [5.678, 3.05, 5.768], [9.336, 5.452, 9.479], [8.523, 1.663, 10.417], [6.312, 4.929, 11.155]], "O": [[5.815, 3.238, 10.566], [10.209, 4.214, 8.183], [6.005, 4.948, 6.426], [10.022, 1.826, 0.55], [2.918, 1.265, 1.034], [8.929, 6.358, 7.48], [5.539, 1.145, 5.23], [6.233, 9.717, 4.508], [7.316, 7.196, 5.295], [0.711, 2.878, 6.095], [4.732, 6.564, 4.248], [7.95, 9.253, 8.315], [1.478, 7.086, 0.582], [0.115, 0.398, 6.709], [4.098, 0.952, 9.542], [10.05, 5.096, 0.031], [8.451, 3.355, 9.837], [9.319, 2.132, 6.38], [9.186, 10.725, 10.533], [9.019, 8.236, 0.909], [0.241, 8.351, 2.516], [3.879, 3.818, 8.759], [2.496, 10.387, 7.197], [9.41, 4.674, 5.368], [2.171, 10.175, 2.296], [6.499, 7.484, 2.082], [1.098, 7.989, 6.965], [0.33, 9.563, 0.132], [10.09, 1.46, 4.088], [7.634, 0.761, 3.347], [2.189, 2.046, 3.589], [0.118, 4.897, 2.196], [2.911, 5.718, 2.688], [10.102, 1.301, 8.976], [3.335, 10.944, 4.641], [7.198, 3.209, 4.718], [5.586, 9.101, 9.907], [0.3, 9.714, 5.084], [1.312, 0.519, 9.92], [4.891, 0.345, 2.572], [6.953, 0.781, 9.421], [5.085, 6.218, 10.253], [8.965, 6.11, 2.872], [1.293, 2.88, 8.784], [3.249, 7.86, 8.9], [7.755, 4.644, 1.109], [3.317, 1.936, 6.451], [1.936, 4.872, 5.001], [10.087, 7.197, 9.466], [9.36, 8.384, 6.206], [10.75, 6.809, 4.827], [5.947, 2.491, 7.564], [5.359, 10.537, 7.292], [3.041, 9.833, 10.911], [7.593, 5.856, 9.897], [10.848, 9.592, 8.264], [9.91, 10.778, 2.144], [8.7, 8.753, 3.529], [4.228, 3.695, 4.811], [5.143, 5.203, 1.451], [3.814, 7.983, 1.562], [7.622, 1.473, 0.918], [8.517, 10.731, 5.721], [2.202, 7.778, 4.286], [5.754, 7.498, 7.66], [3.54, 6.551, 6.363], [2.184, 4.379, 11.008], [9.253, 3.292, 2.762], [1.645, 5.613, 8.382]], "Ti": [[2.289, 8.864, 1.053], [5.649, 6.594, 6.071], [9.137, 6.483, 5.624], [5.031, 2.465, 9.117], [7.875, 9.135, 5.07], [3.809, 0.137, 6.257], [9.386, 8.155, 8.023], [4.84, 6.753, 2.334], [9.012, 3.122, 4.724], [3.068, 0.514, 2.761]]}}, "run_times": ["melt and quench on the learned potential PET-MAD-S 1.6 (with VASP's single points, to correct its pressure), 6 runs (98 to 104 atoms): 8,694 to 11,466 s each on 4 vCPUs (AMD EPYC).", "r²SCAN+rVV10 relaxation in VASP, 6 runs (98 to 104 atoms): 899 to 6,023 s each on 16 vCPUs (AMD EPYC, Intel Xeon).", "r²SCAN response to a field in VASP, 4 runs (101 to 104 atoms): 2,664 to 3,203 s each on 16 vCPUs (AMD EPYC, Intel Xeon).", "r²SCAN+rVV10 force constants in VASP, 4 runs (101 to 104 atoms): 1,159 to 2,126 s each on 16 vCPUs (AMD EPYC, Intel Xeon).", "r²SCAN+rVV10 elastic constants in VASP, 6 runs (98 to 104 atoms): 1,957 to 3,072 s each on 16 vCPUs (AMD EPYC, Intel Xeon).", "HSE06 levels in VASP, 4 runs (101 to 104 atoms): 218 to 380 s each on 16 vCPUs (AMD EPYC).", "r²SCAN optical spectrum in VASP, 4 runs (101 to 104 atoms): 749 to 1,413 s each on 16 vCPUs (AMD EPYC, Intel Xeon).", "r²SCAN response to a field in VASP (again, by damped steps, as the Born charges had missed their sum rule) (101 atoms): 2,934 s on 16 vCPUs (Intel Xeon)."]}